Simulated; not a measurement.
{"formula": "Sr2AgAu3Sn4", "space_group": "P-4m2", "property": "relaxed structure and formation energy", "method": {"name": "r²SCAN", "program": "dft", "known_error": "On alloys and other crystals with few anions or none in our tests, it missed measured formation enthalpies by 0.05 eV per atom and volumes by 1.5% on average. Its competing phases and elements may have used any of our builds. Put on one zero, their energies agreed within 0.13 meV per atom in nine of ten, but about one magnetic run in fifty ended in another state."}, "notes": ["A learned potential took the relaxation's first steps, and DFT finished it. No distortion of lower symmetry was looked for, except any that an order of spins or orbitals brings, so the crystal may be unstable against one.", "The values with spin–orbit coupling rest on a further run, with no atom moved. All the others leave it out.", "The hull is built from a list of measured and predicted phases of these elements, in the same method. Most of those were relaxed by a learned potential and then loosely by DFT, which in a few left the potential's cell as it was.", "In our tests the cohesive energies of 22 transition metals missed by 0.4 eV per atom on average, and a compound carries its elements' errors in proportion.", "The states at the Fermi level are averaged over about 0.1 eV.", "A label such as Au1 counts that element's sites, in the structure's order.", "The formation energy is relative to fcc Sr (ferromagnetic in r²SCAN, unlike the real metal; the moments lower that metal by about 8 meV per Sr atom), fcc Ag, fcc Au and grey Sn.", "Our list of phases has no other structure of this formula, so none was compared.", "r²SCAN puts grey tin, the reference for Sn, about 0.1 eV per atom too far below white tin, the metal (against the real difference in Mehl et al., arXiv:2010.07168). So a metal's formation energy can be about 0.1 eV too high for each Sn atom, as our fit to measured intermetallics also finds, with a wide scatter. That changes its energy above the hull only where elemental Sn is a competing phase."], "values": {"formation_energy_eV_per_atom": -0.542, "energy_above_hull_meV_per_atom": 0, "cohesive_energy_eV_per_atom": 3.52, "band_gap_eV": 0.0, "states_at_fermi_level_per_eV_per_atom": 0.35, "unenhanced_sommerfeld_coefficient_mJ_per_K2_per_mol_of_atoms": 0.83, "density_g_per_cm3": 8.9, "volume_Å3_per_atom": 25.16, "magnetic_order": "none", "formation_energy_with_spin_orbit_eV_per_atom": -0.552, "band_gap_with_spin_orbit_eV": 0.0, "states_at_fermi_level_with_spin_orbit_per_eV_per_atom": 0.36, "dimensions_of_bonding": 3, "is_polar": false, "nearest_neighbours_Å": {"Au–Sn": 2.68, "Ag–Sn": 2.77, "Sr–Sn": 3.55}, "neighbours": {"Sr": "8 Sn (4 at 3.55 and 4 at 3.78 Å), 6 Au (4 at 3.60 and 2 at 3.62 Å) and 2 Ag at 3.62 Å [1 more Sn at 4.25 Å]", "Ag": "4 Sn at 2.77 Å, 4 Au at 3.31 Å and 4 Sr at 3.62 Å", "Au1": "4 Sn at 2.77 Å, 4 Ag at 3.31 Å and 4 Sr at 3.62 Å", "Au2": "5 Sn (1 at 2.68 and 4 at 2.81 Å) and 4 Sr at 3.60 Å", "Sn1 and Sn2": "4 Au at 2.81 Å, 4 Sn at 3.31 Å and 4 Sr at 3.78 Å [distorted cuboctahedron]", "Sn3": "3 Au (1 at 2.68 and 2 at 2.77 Å), 2 Ag at 2.77 Å and 4 Sr at 3.55 Å [1 more Sr at 4.25 Å]"}, "lowest_mixture_of_other_formulas": [{"formula": "SrAu2Sn2", "space_group": "P4/nmm", "share_of_atoms": 0.5, "formation_energy_eV_per_atom": -0.585, "structure_is_from": "the Materials Project"}, {"formula": "SrAuSn", "space_group": "Pnma", "share_of_atoms": 0.3, "formation_energy_eV_per_atom": -0.815, "structure_is_from": "the Materials Project"}, {"formula": "Ag", "share_of_atoms": 0.1}, {"formula": "Sn", "share_of_atoms": 0.1}], "energy_above_that_mixture_meV_per_atom": -6}, "structure": {"cell": {"a": 4.687, "c": 11.454}, "sites": [["Sr", "2g", 0, 0.5, 0.2413], ["Ag", "1a", 0, 0, 0], ["Au", "1b", 0.5, 0.5, 0], ["Au", "2g", 0, 0.5, 0.6361], ["Sn", "1c", 0.5, 0.5, 0.5], ["Sn", "1d", 0, 0, 0.5], ["Sn", "2g", 0, 0.5, 0.8705]], "relaxed_in": "r²SCAN", "before_relaxation": {"source": "a calculated one from the Alexandria database", "space_group": "P-4m2", "cell": {"a": 4.731, "c": 11.58}, "sites": [["Sr", "2g", 0, 0.5, 0.2407], ["Ag", "1a", 0, 0, 0], ["Au", "1b", 0.5, 0.5, 0], ["Au", "2g", 0, 0.5, 0.6372], ["Sn", "1c", 0.5, 0.5, 0.5], ["Sn", "1d", 0, 0, 0.5], ["Sn", "2g", 0, 0.5, 0.8705]]}}, "notes_on_the_results": {"notes": ["The relaxed crystal is itself among the listed phases, one from Alexandria.", "No lower state came from starting with parallel spins."]}, "run_times": {"relaxation_and_ground_state": ["The learned potential PET-MAD, first guess at the structure, which DFT may not use (10 atoms): 10 s on 4 vCPUs (AMD EPYC).", "r²SCAN single point, 5 runs (10 atoms): from 12 s (128 k-points, light settings) to 32 s (384 k-points) on 4 vCPUs (AMD EPYC), summing to 1.8 min.", "r²SCAN relaxation (10 atoms, 144 k-points, 4 steps): 34 s on 4 vCPUs (AMD EPYC).", "r²SCAN single point with band energies (10 atoms, 196 k-points, bands at 101 k-points): 17 s on 16 vCPUs (AMD EPYC).", "r²SCAN single point with density of states (10 atoms, 72 k-points, 576-point k-mesh for the density of states): 32 s on 4 vCPUs (AMD EPYC).", "r²SCAN+SOC single point with density of states (10 atoms, 72 k-points, 576-point k-mesh for the density of states): 34 s on 16 vCPUs (AMD EPYC).", "Together these used 26 vCPU-minutes."]}}